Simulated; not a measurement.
{"film": "amorphous In–Ga–Zn oxide (In:Ga:Zn = 3:1:1)", "defect": "an oxygen vacancy", "method": "Plane-wave PAW DFT in VASP 6.6.1, with the potentials In_d, Ga_d_GW, Zn, O and H, at 450 eV, in a periodic amorphous cell of about 72 metal atoms, made self-consistent at the one k-point (¼, ¼, ¼). Each run begins with a rough one in PBEsol, which in a charged cell gives a BRMIX warning, as it starts from neutral atoms. Every run is a single point at a structure that r²SCAN relaxed in our DFT code, in a cell that a learned potential had quenched. A defect's structure is a minimum from a search about one site. It needn't be the lowest there, nor its charge the stable one. The cell has one defect for about 100 O, and a uniform background cancels any charge. Its O are matched to the perfect film's by the least movement, which also names any vacant site, and a distance from the defect is from the nearest of that site and its H. r²SCAN and LAK are meta-GGAs, and HSE06 is a screened hybrid. A shift is a core electron's binding energy, as XPS sees it, less its element's mean in the perfect cell. An initial-state shift has no hole, and is that of the depth of r²SCAN's 1s level, for the metals too. A shift with the hole comes from the cost in total energy of taking an electron from one atom's O 1s, In 3d, Ga 2p or Zn 2p shell and out of the cell, while the valence electrons relax, without spin, and the atoms and the other core electrons are held. That cost less the 1s level's depth is set against its mean over eight O, or two atoms of that metal, drawn at random from the perfect cell, and the difference is added to the initial-state shift. A defect's cell is aligned with the perfect one on the levels of the half of the atoms that lie furthest from the defect. The atoms described are any hydroxyl's O, the nearest metal to any H on metal and, where electrons are trapped, the nearby metal or pair of metals whose spheres gain most s electrons in r²SCAN. Beside an H, those must also match the metals that hold the electrons in our DFT code. If that leaves no O or no metal, the most changed one is added, which is that within 4 Å whose 1s level the defect moves most, up or down. In, Ga and Zn count as bonded to O within 2.65, 2.35 and 2.5 Å, and to H within 2.45, 2.2 and 2.25, and H to O within 1.3.", "film's_making": "The film is modelled by 8 cubic, periodic and stoichiometric cells of 168 atoms, with no surface and no hydrogen of their own. A learned potential cooled each from a melt, at 10 K/ps from 1,900 to 700 K, at no pressure. r²SCAN relaxed the cells to zero pressure, though a cube keeps a shear stress of about 1 GPa, and aged them: it put a vacancy (neutral, and +2) or a proton at each O, or a hydride beside each metal atom, relaxed, undid that and relaxed again, and kept any form that was over 0.04 eV lower with no O–O or metal–metal bond. A wider search can still find lower ones. A sputtered or ALD film isn't made so, and its structure may differ.", "known_errors": "An initial-state shift can have the wrong sign beside a defect: in our first 450 or so defects, r²SCAN's hole added 0.4 to 1.0 eV at a hydroxyl, and took 0.3 to 1.0 eV from a metal with trapped electrons, 0.2 ± 0.1 from a hydride's metal and 0.1 ± 0.2 from an O beside a vacancy. Beside a charged defect that was alone, with no free carriers, the shifts would be roughly 0.2 eV higher for each positive charge and lower for each negative one, which can be 100% of them, and that isn't added. The few drawn atoms leave the zero of the shifts with a hole unsure by about 0.04 eV, or 8% of a shift of 0.5 eV. In five defects' cells, a cutoff of 600 eV or four k-points moved r²SCAN's shifts by at most 0.01 eV, or 2% of their mean size. Between gases, such shifts were within about 5% of those of PySCF with all electrons, though each metal had only two or three gases. No larger cell was tried, and no second code has repeated a film.", "lab_check": "Against hydroxyls' measured O 1s shifts in eight crystalline hydroxides and oxyhydroxides, r²SCAN's were 14% (0.16 eV) off on average, mostly too small, which passes our bar of 25%. LAK's and HSE06's were 12% off. In amorphous InGaZnO₄, ZnGa₂O₄ and ZnAl₂O₄, seven separations of O 1s from a metal's line, less the same in that metal's own oxide, were 92% (0.23 eV) off in r²SCAN, which misses that bar, though the sources themselves scatter by 0.1 to 0.3 eV. The shifts of metal–metal bonds in GaSe and InSe had the right sign and were 33% too small, but are too few for a test. No shift at a vacancy or a hydride was checked.", "series": "XPS shifts: oxygen vacancies in amorphous In–Ga–Zn oxide (In:Ga:Zn = 3:1:1)", "cell": {"name": "cell 5, site 107", "atoms_with_no_defect": "In42 Ga14 Zn14 O98", "side_Å": 13.07, "film's_density_g/cm³": 6.27}, "charge": "0", "metals_about_the_vacant_site_in_the_perfect_film": "In3Zn", "atoms_within_4_Å_of_the_defect_or_described_below,_by_their_numbers_in_this_cell,_xyz_in_Å": "the vacant site: 0.00 0.00 0.00; In 31: -0.92 -0.01 1.72; In 24: -1.48 -1.14 -0.93; Zn 59: 0.09 2.34 -0.81; O 77: 0.55 -1.64 -1.99; In 5: 2.02 -1.64 -0.52; Zn 68: 2.24 1.13 1.44; O 93: -1.46 2.06 1.54; O 127: 1.31 1.60 -2.12; O 104: 0.95 0.48 2.77; O 95: -2.86 -0.59 0.70; O 88: 3.00 0.30 -0.13; O 74: -1.46 0.28 -2.70; O 126: 1.17 2.80 0.76; O 96: 2.04 -2.11 1.55; O 137: -0.99 -3.20 -0.38; In 19: 0.54 -0.05 -3.47; O 92: -0.58 -2.21 2.72; O 110: -1.48 3.14 -1.60; Zn 57: -0.31 -3.63 1.41", "about_this_form": ["In r²SCAN this form's highest filled level lies over the conduction edge or within 0.3 eV of it, so in a larger cell the band may take its electrons."], "atoms": [{"line": "O 1s of atom 95", "is": "the most changed O within 4 Å", "neighbours_(and_how_many_O_each_metal_has)": "Zn at 1.89 Å (4 O), In at 2.19 Å (6 O), In at 2.21 Å (5 O), In at 2.27 Å (5 O)", "from_the_defect_Å": 3.0, "in_the_perfect_film": "Zn at 1.89 Å (3 O), In at 2.20 Å (6 O), In at 2.23 Å (6 O), In at 2.25 Å (6 O)", "moved_from_there_Å": 0.18, "initial-state_shift_in_r²SCAN_eV": 0.22, "of_which_the_change_from_the_perfect_film_eV": -0.31, "shift_with_the_hole_eV": {"r²SCAN": -0.25, "LAK": -0.3, "HSE06": -0.36}}, {"line": "In 3d of atom 31", "is": "a metal with a share of the trapped electrons", "neighbours": "O at 2.15, 2.20, 2.24, 2.27 and 2.44 Å; nearest metal In at 2.93 Å", "from_the_defect_Å": 1.95, "in_the_perfect_film": "O at 2.12, 2.12, 2.18, 2.20, 2.23 and 2.34 Å; nearest metal In at 3.14 Å", "moved_from_there_Å": 0.18, "s_electrons_gained_in_r²SCAN": 0.1, "initial-state_shift_in_r²SCAN_eV": 0.18, "of_which_the_change_from_the_perfect_film_eV": 0.27, "shift_with_the_hole_eV": {"r²SCAN": -0.58, "LAK": -0.61, "HSE06": -0.7}}, {"line": "In 3d of atom 24", "is": "a metal with a share of the trapped electrons", "neighbours": "O at 2.12, 2.19, 2.21, 2.27 and 2.34 Å; nearest metal In at 2.93 Å", "from_the_defect_Å": 2.08, "in_the_perfect_film": "O at 2.11, 2.15, 2.16, 2.19, 2.20 and 2.36 Å; nearest metal Ga at 2.98 Å", "moved_from_there_Å": 0.15, "s_electrons_gained_in_r²SCAN": 0.07, "initial-state_shift_in_r²SCAN_eV": 0.23, "of_which_the_change_from_the_perfect_film_eV": 0.18, "shift_with_the_hole_eV": {"r²SCAN": -0.46, "LAK": -0.51, "HSE06": -0.58}}], "other_atoms_within_4_Å": {"columns": "the atom (and its neighbours), its distance from the defect in Å, its initial-state shift in r²SCAN, and the change in that from the perfect film, in eV", "rows": ["Zn 59 (3 O, was 4 O) 2.48 0.66 0.67", "O 77 (In4) 2.64 0.49 0.19", "In 5 (5 O) 2.65 0.39 0.08", "Zn 68 (4 O) 2.89 0.11 -0.02", "O 93 (In2Ga) 2.96 -0.37 -0.03", "O 127 (In2Zn2) 2.96 0.04 0.12", "O 104 (In2Zn) 2.97 0.03 -0.04", "O 88 (In3Zn) 3.02 -0.06 0.08", "O 74 (In3Ga) 3.08 0.30 -0.02", "O 126 (In2Zn2) 3.13 0.53 0.18", "O 96 (In2Ga) 3.32 -0.09 -0.06", "O 137 (In3Zn) 3.37 -0.02 -0.18", "In 19 (6 O) 3.51 -0.21 0.01", "O 92 (In2GaZn) 3.55 0.08 -0.13", "O 110 (In2Zn) 3.82 0.47 0.14", "Zn 57 (4 O) 3.91 -0.13 -0.14"]}, "initial-state_shifts_in_r²SCAN_of_the_cell's_97_O": {"mean_change_from_the_perfect_film_of_the_12_within_4_Å_eV": 0.0, "greatest_eV": {"here": 0.76, "at_the_same_sites_in_the_perfect_film": 0.72}, "number_over_+0.8_eV": {"here": 0, "at_the_same_sites_in_the_perfect_film": 0}}, "mean_seconds_for_one_hole_on_16_vCPUs,_with_the_last_two_starting_from_r²SCAN's_orbitals": {"the start in PBEsol": 268, "r²SCAN": 507, "LAK": 594, "HSE06": 2757}, "run_times": ["r²SCAN ground state, with core levels and field gradients, in VASP, 2 runs (167 to 168 atoms): 597 to 1,169 s each on 16 vCPUs (AMD EPYC, Intel Xeon).", "single points with a core hole in r²SCAN, then LAK, then HSE06, in VASP, 3 runs (167 atoms): 3,003 to 5,967 s each on 16 vCPUs (AMD EPYC, Intel Xeon).", "LAK ground state, with core levels and field gradients, in VASP (167 atoms): 1,030 s on 16 vCPUs (AMD EPYC).", "HSE06 ground state, with core levels and field gradients, in VASP (167 atoms): 3,788 s on 16 vCPUs (AMD EPYC)."]}